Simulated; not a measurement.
{"formula": "Mg2In", "space_group": "Immm", "property": "relaxed structure and formation energy", "method": {"name": "r²SCAN", "program": "dft", "known_error": "On alloys and other crystals with few anions or none in our tests, it missed measured formation enthalpies by 0.05 eV per atom and volumes by 1.5% on average. Its competing phases and elements may have used any of our builds. Put on one zero, their energies agreed within 0.13 meV per atom in nine of ten, but about one magnetic run in fifty ended in another state."}, "notes": ["A learned potential took the relaxation's first steps, and DFT finished it. No distortion of lower symmetry was looked for, except any that an order of spins or orbitals brings, so the crystal may be unstable against one.", "The hull is built from a list of measured and predicted phases of these elements, in the same method. Most of those were relaxed by a learned potential and then loosely by DFT, which in a few left the potential's cell as it was.", "The states at the Fermi level are averaged over about 0.1 eV.", "The formation energy is relative to hcp Mg and tetragonal In."], "structure": {"cell": {"a": 3.253, "b": 4.452, "c": 9.351}, "sites": [["Mg", "4i", 0, 0, 0.335], ["In", "2a", 0, 0, 0]], "relaxed_in": "r²SCAN", "before_relaxation": {"source": "a calculated one from the Alexandria database", "space_group": "C2/m", "cell": {"a": 10.36, "b": 3.299, "c": 4.444, "beta": 114.11}, "sites": [["Mg", "4i", 0.3344, 0, 0.3342], ["In", "2a", 0, 0, 0]]}}, "values": {"formation_energy_eV_per_atom": -0.108, "energy_above_hull_meV_per_atom": 21, "cohesive_energy_eV_per_atom": 2.05, "band_gap_eV": 0.0, "states_at_fermi_level_per_eV_per_atom": 0.32, "unenhanced_sommerfeld_coefficient_mJ_per_K2_per_mol_of_atoms": 0.75, "density_g_per_cm3": 4.01, "volume_Å3_per_atom": 22.57, "magnetic_order": "none", "dimensions_of_bonding": 3, "is_polar": false, "nearest_neighbours_Å": {"Mg–Mg": 3.09, "Mg–In": 3.13}, "neighbours": {"Mg": "7 Mg (1 at 3.09, 4 at 3.18 and 2 at 3.25 Å) and 5 In (1 at 3.13 and 4 at 3.16 Å) [cuboctahedron]", "In": "10 Mg (2 at 3.13 and 8 at 3.16 Å) and 2 In at 3.25 Å [cuboctahedron]"}, "lowest_mixture_of_other_formulas": [{"formula": "Mg5In2", "space_group": "Ibam", "share_of_atoms": 0.778, "formation_energy_eV_per_atom": -0.119, "structure_is_from": "the Materials Project"}, {"formula": "MgIn", "space_group": "P4/mmm", "share_of_atoms": 0.222, "formation_energy_eV_per_atom": -0.136, "structure_is_from": "the Materials Project"}], "energy_above_that_mixture_meV_per_atom": 15}, "measured": ["Measured on Mg2In (P-62m): band gap 0 eV (a metal, no gap)."], "notes_on_the_results": {"notes": ["The crystal's relaxation began in space group C2/m with 3 atoms in the primitive cell, and ended within 0.03 Å of the higher symmetry of space group Immm.", "The crystal lies 21 meV per atom above another structure of this formula, one from the Materials Project in space group P-62m. That structure has a formation energy of −0.130 eV per atom and 22.6 Å³ per atom, and is listed with 9 atoms in its primitive cell. On its own mesh of k-points, that structure's gap is zero in r²SCAN.", "No moments survive from a start with parallel spins."]}, "run_times": {"relaxation_and_ground_state": ["The learned potential PET-MAD, first guess at the structure, which DFT may not use (3 atoms): 12 s on 4 vCPUs (AMD EPYC).", "r²SCAN single point, 3 runs (3 atoms): from 6 s (480 k-points, light settings) to 10 s (480 k-points, spin-polarised, light settings) on 4 vCPUs (AMD EPYC), summing to 24 s.", "r²SCAN relaxation (3 atoms, 576 k-points, 7 steps): 14 s on 4 vCPUs (AMD EPYC).", "r²SCAN relaxation (3 atoms, 3,087 k-points, 7 steps): 11 s on 16 vCPUs (AMD EPYC).", "r²SCAN single point with band energies (3 atoms, 648 k-points, bands at 478 k-points): 10 s on 4 vCPUs (AMD EPYC).", "Together these used 6.9 vCPU-minutes."]}}